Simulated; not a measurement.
{"formula": "Co8Ni3", "space_group": "C2/m", "property": "magnetic moments under pressure", "method": {"name": "r²SCAN, from cells of slightly less and more volume with the shape and atoms relaxed, at 0 K", "program": "dft", "known_error": "In our tests of r²SCAN on three strongly magnetic metals, the net moment's fall with pressure was within 12% of the measured one in two of them, but three times too small in YFe₂, and in 29 crystals whose d ln m/d ln V was 1 or more, another meta-GGA found no magnetic order in half, and typically differed by a factor of two in the rest."}, "notes": ["The remaining notes are on the crystal's structure and ground state.", "r²SCAN puts the magnetic metals Cr, Fe and Co too low in energy beside many of their compounds, so one that has been made can seem unstable, most of all where that element is among its competing phases.", "r²SCAN can give a metal moments that are too large, or that the real one lacks, and can choose the wrong order."], "structure": {"cell": {"a": 7.753, "b": 3.534, "c": 8.907, "beta": 105.88}, "sites": [["Co", "4i", 0.1819, 0, 0.2733], ["Co", "4i", 0.2726, 0, 0.9088], ["Co", "4i", 0.3627, 0, 0.5452], ["Co", "4i", 0.4536, 0, 0.1819], ["Ni", "2a", 0, 0, 0], ["Ni", "4i", 0.0902, 0, 0.6353]], "relaxed_in": "r²SCAN", "starting_structure": "a calculated one from the Alexandria database"}, "values": {"log_moment_slope_with_log_volume": 0.48, "hydrostatic_bulk_modulus_GPa": 219}, "ground_state": {"method": "r²SCAN", "program": "dft", "energy_above_hull_meV_per_atom": 22, "magnetic_order": "ferromagnetic"}, "notes_on_the_results": {"notes": ["With 2% less and more volume (steps of 0.02 in ln V), and the shape and atoms relaxed, in the same magnetic order, the pressure changes by +4.60 and −4.17 GPa, which is a bulk modulus of 219 GPa. Each 1% of volume changes a by 0.33%, b by 0.34% and c by 0.33%, and the angles too.", "The integral of the spin density's size, which is 1.77 μB per atom, changes by −0.97% when squeezed and by +0.94% when stretched, so d ln m/d ln V is 0.48. The net moment changes by −0.143 and +0.140 μB per formula unit."]}, "run_times": {"this_property": ["r²SCAN relaxation in a fixed cell, 9 runs (11 atoms, 800 k-points, spin-polarised): from 36 s (1 step) to 69 s (3 steps) on 16 vCPUs (AMD EPYC), summing to 7.8 min."]}}